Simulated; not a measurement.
{"formula": "YCrSe3", "space_group": "Pnma", "property": "band gap and magnetic moments under pressure", "method": {"name": "r²SCAN, from cells of slightly less and more volume with the shape and atoms relaxed, at 0 K", "program": "dft", "known_error": "In our tests of r²SCAN on nine mostly stiff crystals without moments, the gap's dE/d ln V was on average 1.0 eV from the measured one and its dE/dP 7 meV per GPa, though a soft crystal's error per GPa can be many times that, and those tests say nothing of a magnet's slopes."}, "notes": ["The remaining notes are on the crystal's structure and ground state.", "r²SCAN can choose the wrong magnetic order, or give one to a crystal that really has none."], "caution": "The crystal's structure or ground state is in some doubt; see the notes after the results.", "structure": {"cell": {"a": 8.467, "b": 3.861, "c": 13.184}, "sites": [["Y", "4c", 0.0586, 0.25, 0.1744], ["Cr", "4c", 0.3313, 0.25, 0.9553], ["Se", "4c", 0.1995, 0.25, 0.7841], ["Se", "4c", 0.3472, 0.25, 0.5165], ["Se", "4c", 0.5042, 0.25, 0.1077]], "relaxed_in": "r²SCAN", "starting_structure": "a guess, made by putting other elements into another crystal's structure, and relaxing or resizing it with learned potentials"}, "values": {"gap_slope_with_pressure_meV_per_GPa": -46.3, "gap_slope_with_log_volume_eV": 2.98, "least_direct_gap_slope_with_log_volume_eV": 2.98, "log_moment_slope_with_log_volume": 0.39, "hydrostatic_bulk_modulus_GPa": 64.3}, "ground_state": {"method": "r²SCAN", "program": "dft", "energy_above_hull_meV_per_atom": 55, "band_gap_eV": 0.47, "magnetic_order": "antiferromagnetic", "kind_of_order_is_decided_in_this_method": false}, "notes_on_the_results": {"notes": ["With 2% less and more volume (steps of 0.02 in ln V), and the shape and atoms relaxed, in the same magnetic order, the pressure changes by +1.35 and −1.22 GPa, which is a bulk modulus of 64.3 GPa. Each 1% of volume changes a by 0.64%, b by 0.21% and c by 0.15%.", "The r²SCAN gap changes by −59 meV when squeezed and by +60 meV when stretched, so dE/d ln V is 2.98 eV and dE/dP is −46.3 meV per GPa.", "The gap stays direct, so the least direct gap has nearly the same slope.", "The integral of the spin density's size, which is 0.72 μB per atom, changes by −0.78% when squeezed and by +0.79% when stretched, so d ln m/d ln V is 0.39.", "The remaining notes are on the crystal's structure and ground state.", "The magnetic order is undecided, since the lowest states are too close to rank with confidence.", "The gap depends on the order: in r²SCAN and on the same k-points, another state, with a net moment of 3.0 μB per formula unit, has a gap that is 0.23 eV narrower.", "Without a U, the gap in r²SCAN of a compound with moments on an open d shell can be several times too narrow."]}, "run_times": {"this_property": ["r²SCAN relaxation in a fixed cell, 8 runs (20 atoms, 84 k-points, spin-polarised): from 44 s to 2.1 min (both of those: 4 steps) on 16 vCPUs, summing to 10 min.", "r²SCAN single point with band energies, 3 runs (20 atoms, 84 k-points, bands at 30 k-points, spin-polarised): 24 to 62 s each on 16 vCPUs, summing to 2.0 min.", "Together these used 3.3 vCPU-hours."]}}